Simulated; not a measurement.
{"formula": "Ca3AsP", "space_group": "P2_1/c", "property": "large polarons", "method": {"name": "r²SCAN+rVV10, by Fröhlich's model and Feynman's solution of it, from the band masses, the Born charges and the vibrations at Γ, with the response to a field in r²SCAN", "program": "dft", "known_error": "In our tests on six simple semiconductors and halides, the electrons' coupling lay within 20% of the value that follows from measurements in five (listed by Devreese, arXiv:cond-mat/0004497) and was half of it in CuCl (whose measured phonon we took from memory), and holes, edges of d or f bands and compounds of Pb, Bi or Po weren't tested."}, "notes": ["Spin–orbit coupling is left out. Where an edge is made of the levels of As, other than s levels, it can change that carrier's mass severalfold, and the other values change with the mass.", "Masses are in electron masses, at the polar phonons' energy from each band edge, and α is the Fröhlich coupling. The model leaves out short-range forces, which can trap a carrier whatever its α.", "Here k is in the reciprocal vectors of the cell that is given.", "The remaining notes are on the crystal's structure and ground state.", "The gap in r²SCAN+rVV10 is typically 20 to 30% too narrow, by our tests."], "caution": "Some of these results are doubtful; see the notes after them.", "values": {"electron_frohlich_coupling": 0.801, "electron_polaron_binding_meV": 26, "electron_polaron_mass_m_e": 0.37, "hole_frohlich_coupling": 1.58, "hole_polaron_binding_meV": 51, "hole_polaron_mass_m_e": 1.5, "mean_longitudinal_polar_phonon_meV": 32}, "structure": {"cell": {"a": 8.356, "b": 7.879, "c": 8.093, "beta": 98.26}, "sites": [["Ca", "4e", 0.0609, 0.0098, 0.222], ["Ca", "4e", 0.2769, 0.1103, 0.5876], ["Ca", "4e", 0.3758, 0.6962, 0.4969], ["As", "4e", 0.4169, 0.0746, 0.262], ["P", "4e", 0.056, 0.7187, 0.0111]], "relaxed_in": "r²SCAN+rVV10", "starting_structure": "a calculated one from the Alexandria database"}, "ground_state": {"method": "r²SCAN+rVV10", "program": "dft", "energy_above_hull_meV_per_atom": 36, "magnetic_order": "none"}, "notes_on_the_results": {"notes": ["ε∞ is 7.70 and ε₀ is 15.8, and 1/ε∞ − 1/ε₀, as a mean over directions, is 0.0667. The longitudinal polar modes that screen most lie between 23 and 40 meV.", "Electrons, at Γ: the conductivity mass is 0.32, and α uses ⟨√m⟩² = 0.33. Summed over the polar modes, α is 0.80, and with a mean phonon of 32 meV the length √(ħ/2mω) is 19.1 Å. The polaron is bound by 25.7 meV, and its mass is 0.37. Another valley at a point near k = (0.02, 0.18, 0.45), 0.11 eV further from the gap, is left out.", "Holes, at Γ: the conductivity mass is 0.86, and α uses ⟨√m⟩² = 1.3. Summed over the polar modes, α is 1.58, and with a mean phonon of 32 meV the length √(ħ/2mω) is 9.8 Å. The polaron is bound by 51.1 meV, and its mass is 1.5. With the band's anisotropy, the coupling is taken to add to the polaron's mass as α = 2.74 would in a round band. By direction and band, the masses run from about 0.27 to 6.2 or more, so one mass stands for them only roughly.", "With so narrow a calculated gap, ε∞ and a light band's mass can be far off, and the polarons' values with them."]}, "run_times": {"this_property": ["r²SCAN+rVV10 finite-difference Γ-point phonons with their ground state (20 atoms, 48 k-points): 7.1 min on 16 vCPUs (Intel Xeon).", "r²SCAN DFPT permittivity and Born charges with their ground state (20 atoms, 48 k-points, further k-points of its own for the field's response): 54 s on 16 vCPUs (AMD EPYC).", "r²SCAN+rVV10 single point with band energies, 4 runs (20 atoms, 3×3×3 k-mesh): from 7 s (bands at 25 k-points) to 15 s (bands at 6 k-points) on 16 vCPUs, summing to 50 s.", "Together these used 2.4 vCPU-hours."]}}